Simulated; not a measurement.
{"material": "AlN with Mg on 12.5% of the cation sites and Hf on 12.5% of the cation sites, with the dopants filling whole columns along c, stress-free", "series": ["AlN with 6 Mg on cation sites and 6 Hf on cation sites, in a cell of 48 formula units, stress-free: the dopants' arrangement changes", "AlN with n Mg on cation sites and n Hf on cation sites, in a cell of 48 formula units, with the dopants filling whole columns along c, stress-free: the number n changes"], "method": "Plane-wave PAW DFT in our DFT code, with static nuclei, in a neutral periodic cell of 48 formula units, Al36Mg6Hf6N48. Structures were searched with the learned potential PET-MAD, which also proposed the steps, and relaxed on r²SCAN+rVV10's forces at the k-point (¼, ¼, ¼). Values in r²SCAN, PBEsol and LDA are each relaxed again in that functional, on its own lattice, and HSE06's are single points on the r²SCAN+rVV10 structures. Energies, gaps and charges are taken on four k-points that include Γ, after a search for lower electronic states, which also tries spin in the main method, and in the others if the gap is narrow. A gap is between the last filled and the first empty level there, a defect's included. The smooth cutoff is centred at 570 eV, or 510 eV in HSE06. The cell's size and c/a are free, and it keeps its hexagonal or cubic shape. Coordinations are Hoppe's effective ones, with their weighted bond lengths. The layered structure is the wurtzite's own cell, relaxed with each column's mean buckling held at zero, so it needn't be a minimum. Rock salt and zinc blende have a quasi-random arrangement of their own. Two cells' levels are lined up by the mean electrostatic potential at their N atoms. There is no vibrational, surface or interface energy.", "known_errors": ["The checks against measurements give mean differences, for r²SCAN+rVV10 unless another method is named. Our marks were set beforehand. A value's is in brackets, and changes between compositions or stresses have to be within 50% of their size, with 80% going the right way.", "The lattice constant a, against AlScN and GaScN films: 0.8% off on 13 values (mark 1%); the changes are 31% off; 9 of 9 go the right way. This met our marks.", "The ratio c/a, against AlScN, AlBN, GaScN and ZnMgO films: 0.9% off on 20 values (mark 1.5%); the changes are 33% off; 12 of 12 go the right way. This met our marks.", "The HSE06 gap, against AlScN, AlBN, AlYN and ZnMgO films: 12% off on 13 values (mark 10%); the changes are 39% off; 7 of 8 go the right way. This missed our marks.", "The dopant's share past which rock salt is lower than wurtzite, against where it first appears in films: 33% off on 4 values (mark 25%). This missed our marks. It's 49% against 35 to 40% in AlScN, 37% against 58% in ZnMgO, and 19% against 30% in AlCrN.", "Other dopants weren't checked, nor the effects of vacancies or strain.", "VASP's r²SCAN+rVV10 differs by 1% on 7 energies (of 339 meV per formula unit on average).", "In undoped crystals, on 33 energies (of 350 meV per formula unit on average), the differences from the RPA are 3% for r²SCAN+rVV10, 5% for r²SCAN, 9% for PBEsol, 6% for LDA and 4% for HSE06.", "A doped cell's stress-free phases are searched twice, the second time harder. So a lower form may remain.", "Another quasi-random arrangement of the dopants changed 36 energies between phases by 5% on average, and 27 meV per formula unit at most."], "energy_over_the_wurtzite_phase_meV_per_formula_unit": {"layered hexagonal (held flat)": {"r²SCAN+rVV10": 143.9, "r²SCAN": 153.5, "PBEsol": 113.1, "LDA": 108.8, "HSE06": 143.6, "methods_agree_on_the_sign": "yes"}, "rock salt": {"r²SCAN+rVV10": 215.7, "r²SCAN": 259.4, "PBEsol": 135.7, "LDA": 120.4, "HSE06": 218.4, "methods_agree_on_the_sign": "yes"}, "zinc blende": {"r²SCAN+rVV10": 114.2, "r²SCAN": 113.4, "PBEsol": 105.9, "LDA": 108.9, "HSE06": 120.9, "methods_agree_on_the_sign": "yes"}}, "lowest_of_these": {"r²SCAN+rVV10": "wurtzite", "r²SCAN": "wurtzite", "PBEsol": "wurtzite", "LDA": "wurtzite", "HSE06": "wurtzite"}, "changes": {"from": "AlN with Mg on 12.5% of the cation sites and Hf on 12.5% of the cation sites, stress-free", "the wurtzite phase's own energy, in meV per formula unit": {"r²SCAN+rVV10": -62.0, "r²SCAN": -61.7, "PBEsol": -58.1, "LDA": -59.9, "HSE06": -63.5, "methods_agree_on_the_sign": "yes"}, "the layered hexagonal (held flat) phase's energy over the wurtzite phase's, in meV per formula unit": {"r²SCAN+rVV10": 33.3, "r²SCAN": 32.7, "PBEsol": 32.1, "LDA": 34.2, "HSE06": 33.6, "methods_agree_on_the_sign": "yes"}, "the rock salt phase's energy over the wurtzite phase's, in meV per formula unit": {"r²SCAN+rVV10": 62.0, "r²SCAN": 61.7, "PBEsol": 58.1, "LDA": 59.8, "HSE06": 63.4, "methods_agree_on_the_sign": "yes"}, "the zinc blende phase's energy over the wurtzite phase's, in meV per formula unit": {"r²SCAN+rVV10": 62.0, "r²SCAN": 61.7, "PBEsol": 58.1, "LDA": 59.8, "HSE06": 63.4, "methods_agree_on_the_sign": "yes"}, "the wurtzite phase's gap, in eV": {"r²SCAN+rVV10": 1.46, "r²SCAN": 1.47, "PBEsol": 1.28, "LDA": 1.32, "HSE06": 1.44, "methods_agree_on_the_sign": "yes"}, "the wurtzite phase's last filled and first empty levels, in eV": {"HSE06": [-0.71, 0.73]}}, "phases": {"wurtzite": {"search": "PET-MAD relaxed 51 starts, of which 51 kept this phase, and r²SCAN+rVV10 refined 2.", "r²SCAN+rVV10": {"a_A": 3.206, "c_A": 4.992, "c_over_a": 1.557, "mean_u": 0.3914, "least_and_most_buckling_of_a_column_A": [0.29, 0.63], "volume_per_cation_site_A3": 22.21, "by_element": {"Al": {"coordination": 4.0, "bond_A": 1.897, "bader_charge_e": 2.5}, "Hf": {"coordination": 4.1, "bond_A": 2.059, "bader_charge_e": 2.35}, "Mg": {"coordination": 3.9, "bond_A": 2.062, "bader_charge_e": 1.7}, "N": {"coordination": 3.9, "bond_A": 1.926, "bader_charge_e": -2.38}}}, "r²SCAN": {"a_A": 3.21, "c_A": 5.002}, "PBEsol": {"a_A": 3.215, "c_A": 4.993}, "LDA": {"a_A": 3.189, "c_A": 4.949}, "gap_eV": {"r²SCAN+rVV10": 3.95, "r²SCAN": 3.98, "PBEsol": 3.39, "LDA": 3.39, "HSE06": 4.73}}, "layered hexagonal (held flat)": {"r²SCAN+rVV10": {"a_A": 3.365, "c_A": 4.293, "c_over_a": 1.276, "mean_u": 0.5, "least_and_most_buckling_of_a_column_A": [0.0, 0.0], "volume_per_cation_site_A3": 21.05, "by_element": {"Al": {"coordination": 4.4, "bond_A": 1.952, "bader_charge_e": 2.52}, "Hf": {"coordination": 4.8, "bond_A": 2.076, "bader_charge_e": 2.35}, "Mg": {"coordination": 4.9, "bond_A": 2.087, "bader_charge_e": 1.71}, "N": {"coordination": 4.4, "bond_A": 1.981, "bader_charge_e": -2.4}}}, "r²SCAN": {"a_A": 3.369, "c_A": 4.302}, "PBEsol": {"a_A": 3.376, "c_A": 4.29}, "LDA": {"a_A": 3.35, "c_A": 4.249}, "gap_eV": {"r²SCAN+rVV10": 2.65, "r²SCAN": 2.67, "PBEsol": 2.2, "LDA": 2.16, "HSE06": 3.41}, "last_filled_and_first_empty_levels'_shifts_from_the_wurtzite_phase_eV": {"HSE06": [1.04, -0.28]}}, "rock salt": {"search": "PET-MAD relaxed 51 starts, of which 51 kept this phase, and r²SCAN+rVV10 refined 2.", "r²SCAN+rVV10": {"a_A": 4.157, "volume_per_cation_site_A3": 17.96, "by_element": {"Al": {"coordination": 5.8, "bond_A": 2.047, "bader_charge_e": 2.53}, "Hf": {"coordination": 5.9, "bond_A": 2.138, "bader_charge_e": 2.4}, "Mg": {"coordination": 5.9, "bond_A": 2.138, "bader_charge_e": 1.71}, "N": {"coordination": 5.8, "bond_A": 2.068, "bader_charge_e": -2.41}}}, "r²SCAN": {"a_A": 4.163}, "PBEsol": {"a_A": 4.164}, "LDA": {"a_A": 4.129}, "gap_eV": {"r²SCAN+rVV10": 2.39, "r²SCAN": 2.42, "PBEsol": 1.89, "LDA": 1.83, "HSE06": 3.11}, "last_filled_and_first_empty_levels'_shifts_from_the_wurtzite_phase_eV": {"HSE06": [0.72, -0.89]}}, "zinc blende": {"search": "PET-MAD relaxed 51 starts, of which 51 kept this phase, and r²SCAN+rVV10 refined 2.", "r²SCAN+rVV10": {"a_A": 4.476, "volume_per_cation_site_A3": 22.42, "by_element": {"Al": {"coordination": 4.0, "bond_A": 1.902, "bader_charge_e": 2.49}, "Hf": {"coordination": 4.0, "bond_A": 2.031, "bader_charge_e": 2.29}, "Mg": {"coordination": 4.0, "bond_A": 2.056, "bader_charge_e": 1.69}, "N": {"coordination": 3.9, "bond_A": 1.929, "bader_charge_e": -2.36}}}, "r²SCAN": {"a_A": 4.482}, "PBEsol": {"a_A": 4.485}, "LDA": {"a_A": 4.448}, "gap_eV": {"r²SCAN+rVV10": 2.58, "r²SCAN": 2.61, "PBEsol": 2.12, "LDA": 2.13, "HSE06": 3.29}, "last_filled_and_first_empty_levels'_shifts_from_the_wurtzite_phase_eV": {"HSE06": [0.37, -1.08]}}}, "r²SCAN+rVV10_structure_of_the_wurtzite_phase": {"cell_A": [[9.617, 0.0, 0.0], [0.0, 11.105, 0.0], [0.0, 0.0, 9.983]], "fractional_positions": {"Al": "0.9923 0.0007 0.0034; 0.1572 0.2497 0.0039; 0.9978 0.1647 0.2516; 0.1580 0.4133 0.2542; 0.9985 0.0002 0.4995; 0.1640 0.2511 0.4973; 0.0025 0.1609 0.7505; 0.1617 0.4120 0.7498; 0.9956 0.5017 0.0076; 0.1551 0.7538 0.0018; 0.9964 0.6694 0.2517; 0.1587 0.9219 0.2554; 0.0032 0.5022 0.4970; 0.1605 0.7560 0.5019; 0.0067 0.6723 0.7505; 0.1586 0.9176 0.7474; 0.5079 0.2433 0.0003; 0.3283 0.1645 0.2548; 0.5021 0.2425 0.5021; 0.3306 0.1701 0.7469; 0.5074 0.7558 0.0058; 0.5044 0.9231 0.2550; 0.5002 0.7585 0.4992; 0.5027 0.9238 0.7478; 0.6749 0.9988 0.0026; 0.8331 0.2451 0.0050; 0.6727 0.1576 0.2515; 0.6702 0.9978 0.4997; 0.8340 0.2430 0.4976; 0.6660 0.1563 0.7494; 0.6737 0.4999 0.0091; 0.8373 0.7526 0.0051; 0.8369 0.9172 0.2516; 0.6696 0.4983 0.4996; 0.8389 0.7537 0.4992; 0.8382 0.9211 0.7504", "Hf": "0.3310 0.0009 0.9846; 0.5013 0.4075 0.2456; 0.3312 0.4986 0.9643; 0.3291 0.6710 0.2422; 0.8400 0.4105 0.7385; 0.6663 0.6736 0.7377", "Mg": "0.3316 0.0014 0.5035; 0.5027 0.4010 0.7481; 0.3310 0.4989 0.5169; 0.3265 0.6788 0.7469; 0.8399 0.4134 0.2572; 0.6736 0.6739 0.2585", "N": "0.9988 0.0030 0.1923; 0.1632 0.2478 0.1932; 0.9997 0.1645 0.4421; 0.1560 0.4127 0.4418; 0.9996 0.0021 0.6912; 0.1620 0.2489 0.6912; 0.9982 0.1634 0.9420; 0.1436 0.4080 0.9411; 0.0102 0.5086 0.1931; 0.1527 0.7613 0.1909; 0.9991 0.6667 0.4422; 0.1538 0.9153 0.4411; 0.0124 0.5095 0.6896; 0.1540 0.7609 0.6891; 0.9981 0.6648 0.9416; 0.1484 0.9138 0.9407; 0.3295 0.9999 0.1951; 0.5021 0.2277 0.1893; 0.3316 0.1791 0.4406; 0.5116 0.4092 0.4511; 0.3287 0.0015 0.7240; 0.5021 0.2285 0.6897; 0.3307 0.1829 0.9412; 0.5168 0.4080 0.9631; 0.3205 0.4911 0.1858; 0.5011 0.7650 0.1917; 0.3318 0.6793 0.4476; 0.5116 0.9175 0.4409; 0.3257 0.4955 0.7366; 0.4968 0.7674 0.6880; 0.3325 0.6845 0.9655; 0.5156 0.9154 0.9404; 0.6710 0.9967 0.1918; 0.8331 0.2373 0.1917; 0.6692 0.1624 0.4417; 0.8366 0.4130 0.4707; 0.6712 0.9955 0.6918; 0.8336 0.2313 0.6907; 0.6698 0.1616 0.9410; 0.8341 0.4143 0.9489; 0.6676 0.5018 0.1944; 0.8457 0.7586 0.1910; 0.6687 0.6678 0.4706; 0.8348 0.9174 0.4427; 0.6666 0.4974 0.6906; 0.8479 0.7590 0.6917; 0.6688 0.6668 0.9490; 0.8342 0.9159 0.9415"}}, "run_times": ["one phase's search with PET-MAD, and its r²SCAN+rVV10 relaxations in our DFT code, 6 runs (96 atoms): 171 to 320 s each on 4 vCPUs (AMD EPYC).", "one route's r²SCAN+rVV10 relaxations and elastic bands in our DFT code, with starts and steps from PET-MAD (96 atoms): 849 s on 4 vCPUs (AMD EPYC).", "r²SCAN+rVV10 single points in our DFT code, with a search for lower electronic states and Bader charges (96 atoms): 269 s on 16 vCPUs (AMD EPYC).", "the phases, bands and saddle relaxed again in r²SCAN, in our DFT code, with steps from PET-MAD (96 atoms): 385 s on 8 vCPUs (AMD EPYC 9755).", "r²SCAN single points in our DFT code, with a search for lower electronic states (96 atoms): 295 s on 8 vCPUs (AMD EPYC 9755).", "the phases, bands and saddle relaxed again in PBEsol, in our DFT code, with steps from PET-MAD (96 atoms): 320 s on 8 vCPUs (AMD EPYC 9755).", "PBEsol single points in our DFT code, with a search for lower electronic states (96 atoms): 84 s on 8 vCPUs (AMD EPYC 9755).", "the phases, bands and saddle relaxed again in LDA, in our DFT code, with steps from PET-MAD (96 atoms): 365 s on 8 vCPUs (AMD EPYC 9755).", "LDA single points in our DFT code, with a search for lower electronic states (96 atoms): 59 s on 8 vCPUs (AMD EPYC 9755).", "HSE06 single points in our DFT code, with a search for lower electronic states (96 atoms): 40 s on one H100."]}